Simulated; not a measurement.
{"formula": "Zn3CrN4", "space_group": "Pmn2_1", "property": "Bader charges", "method": {"name": "r²SCAN, with Bader's analysis of the density", "program": "our DFT code", "known_error": "In our tests on over 100 crystals, our DFT code's and VASP's mean charges of an element differed by 0.01 e in the median, and by about 0.3 e at most, in perchlorates, where our DFT code's match a calculation with all the electrons."}, "notes": ["A Bader charge is not an oxidation state: in a salt it's usually smaller, and in an alloy it also counts how the atoms share the space.", "Our own script averages the atoms' charges, and gives any maximum of the density on a bond between two like atoms of a non-metal or metalloid to those atoms.", "The remaining notes are on the crystal's structure and ground state.", "The gap in r²SCAN is typically 20 to 30% too narrow, by our tests."], "structure": {"cell": {"a": 6.318, "b": 5.481, "c": 5.21}, "sites": [["Zn", "2a", 0, 0.1594, 0], ["Zn", "4b", 0.248, 0.3296, 0.4973], ["Cr", "2a", 0, 0.8273, 0.5013], ["N", "2a", 0, 0.1265, 0.6131], ["N", "2a", 0, 0.8252, 0.1707], ["N", "4b", 0.2284, 0.6779, 0.6124]], "relaxed_in": "r²SCAN", "starting_structure": "a calculated one from the Alexandria database"}, "values": {"mean_charges_e": {"Zn": 1.17, "Cr": 1.86, "N": -1.35}, "mean_basin_volumes_Å3": {"Zn": 10.4, "Cr": 7.5, "N": 12.9}}, "ground_state": {"method": "r²SCAN", "program": "our DFT code", "energy_above_hull_meV_per_atom": 0, "magnetic_order": "none"}, "run_times": {"this_property": ["Our DFT code, r²SCAN single point with Bader charges (16 atoms, 200 k-points): 36 s on 4 vCPUs (AMD EPYC)."]}}